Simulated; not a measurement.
{"formula": "BaMg3(CO3)4", "space_group": "R32", "property": "point defect", "of": {"defect": "Ni on Mg's site"}, "method": {"name": "r²SCAN supercell at one k-point, searched from several starting structures in PBEsol, corrected for its size, and set against HSE06's band edges", "program": "VASP 6.6.1, with our DFT code for the band edges and the permittivity, and pydefect 0.10.1 for the correction", "known_error": "Twenty-nine levels of Ti to Cu, nearly all in tetrahedral semiconductors, were 0.2 eV from measured ones on average, but both in gaps of over 3.5 eV were 0.8 too high; formation energies were 0.5 eV off for Schottky and Frenkel pairs, nearly all in halides, and a like calculation of neutral oxygen vacancies was 0.8 eV off."}, "notes": ["Charges from +2 to −4 were calculated, in a supercell of 80 atoms whose images lie 9.6 Å apart. There, at one mean-value k-point, away from Γ, VASP relaxed 39 defect structures with PBEsol, and then, with r²SCAN, the best at each charge that the defect held. A relaxation stops, often at its first step in the second functional, once it is predicted to gain under 4 meV more in the first or 8 meV in the second, and that gain is counted. One that runs out of steps may have up to 50 meV left. The size correction (after Kumagai and Oba) uses a static permittivity of 8 to 20 by axis.", "The remaining notes are on the crystal's structure and ground state.", "The gap in r²SCAN is typically 20 to 30% too narrow, by our tests."], "caution": "Some of these results are doubtful; see the notes after them.", "values": {"host_band_gap_eV": 6.81, "stable_charges": [0, -1, -2, -4], "further_charges_may_be_stable": true, "transition_levels": [{"charges": "0/-1", "above_valence_band_eV": 4.95, "below_conduction_band_eV": 1.86}, {"charges": "-1/-2", "above_valence_band_eV": 5.69, "below_conduction_band_eV": 1.12}, {"charges": "-2/-4", "above_valence_band_eV": 6.17, "below_conduction_band_eV": 0.65}], "formation_energy_with_fermi_level_at_valence_band_top_eV": {"0": 0.28, "-1": 5.23, "-2": 10.93, "-3": 17.41, "-4": 23.26}, "formation_energy_with_fermi_level_in_mid_gap_eV": 0.28, "growth_for_these_energies": {"favours_the_defect": "most", "chemical_potentials_from_elements_at_0_K_eV": {"Ni": 0.0, "Mg": -4.01}, "in_equilibrium_with": ["the phases into which the crystal would decompose, in its place", "solid MgCO₃ from the Materials Project", "solid NiCO₃ from the Materials Project"]}, "unpaired_electrons": {"0": 2, "-1": 1, "-2": null, "-4": null}, "capture_of_a_carrier": {"charge_before": -1, "captures": "hole", "zero_phonon_line_eV": 4.95, "relaxation_energy_eV": 1.44, "mean_phonon_energy_meV": 69, "huang_rhys_factor": 20.7, "classical_barrier_to_nonradiative_capture_eV": 2.15, "emission_peak_if_radiative_eV": 3.52, "emission_width_at_300_K_eV": 0.8}}, "structure": {"cell": {"a": 9.638, "c": 8.128}, "sites": [["Ba", "3a", 0, 0, 0], ["Mg", "9d", 0.5488, 0, 0], ["C", "3b", 0, 0, 0.5], ["C", "9e", 0.4496, 0, 0.5], ["O", "9e", 0.5854, 0, 0.5], ["O", "9e", 0.8659, 0, 0.5], ["O", "18f", 0.0121, 0.2164, 0.2007]], "relaxed_in": "r²SCAN", "starting_structure": "a calculated one from the Alexandria database"}, "ground_state": {"method": "r²SCAN", "program": "our DFT code", "energy_above_hull_meV_per_atom": 36, "magnetic_order": "none"}, "notes_on_the_results": {"notes": ["Aligned by the mean electrostatic potential, HSE06's valence-band top lies 0.93 eV below r²SCAN's, and its conduction-band bottom 0.43 eV above r²SCAN's, whose gap is 5.46 eV with the supercell's settings. Unless it is said below, a deep level stays put while those edges move, so its depth changes by that edge's shift.", "The level (−2/−4) takes more than one electron at once (negative U), and there the charge −3 lies 0.32 eV higher.", "At a charge of 0, with two unpaired electrons and 87% of the atoms' spin on one Ni, it has 6 O at 2.01 to 2.15 Å, where Mg had 6 O at 2.02 to 2.15 Å. At a charge of −1, with one unpaired electron and 90% of the atoms' spin on one Ni, it has 4 O at 2.03 to 2.13 Å, where Mg had 6 O at 2.02 to 2.15 Å (of which 2 O are now 2.55 Å away). At a charge of +1, with one unpaired electron and 68% of the atoms' spin on one Ni, it has 6 O at 1.99 to 2.17 Å, where Mg had 6 O at 2.02 to 2.15 Å. At a charge of −2, with two unpaired electrons and 57% of the atoms' spin on one Ni, it has 4 O at 2.02 to 2.15 Å, where Mg had 6 O at 2.02 to 2.15 Å (of which 2 O are now 2.52 to 2.57 Å away). At a charge of −4, with four unpaired electrons and 33% of the atoms' spin on one Ni, it has 4 O at 1.97 to 2.18 Å, where Mg had 6 O at 2.02 to 2.15 Å (of which 2 O are now 2.51 to 2.59 Å away).", "These energies put the crystal 36 meV per atom above its competing phases of other formulas, so it is taken as level with them, which narrows the chemical potentials' range or fixes them.", "At a charge of −1 the defect can capture a hole from the valence-band top, which frees 4.95 eV. The atoms then move, by 4.1 amu^½ Å in mass-weighted distance, and give 1.44 eV to phonons, so the emission peaks at 3.52 eV. Of that relaxation, 0.55 eV is the correction for the cell's size, mostly for the ions' polarisation beyond it. The motion and its forces are only those within the cell. By the forces that set off that motion, the phonons' mean energy is 69 meV, and so the Huang–Rhys factor is 21. That makes the band 0.74 eV wide at half its height in the cold, and 0.80 eV at 300 K. The two states' parabolas cross 2.2 eV up, which is the classical barrier to capture without light. Any error in HSE06's gap passes into these energies. Stiff modes rule the phonons' mean energy, so the Huang–Rhys factor is a lower bound. This isn't the light of a transition within Ni's own d or f shells, which wasn't calculated. The hole is taken from its band's edge, though by this method it first traps itself in this crystal, by 1.21 eV, which would lower the zero-phonon line by as much. In our tests in GaN, this method's emission peaks were 0.15 to 0.9 eV too low.", "Where Ni has a partly filled d or f shell, its levels are less sure, since r²SCAN misplaces such a shell. The spin isn't settled, since with three unpaired electrons the charge of +1 lies only about 0.03 eV higher than with one; and with no unpaired electrons the charge of −2 lies only about 0.14 eV higher than with two; and with two unpaired electrons the charge of −4 lies only about 0.01 eV higher than with four. At a charge of +2 a state with two unpaired electrons lay lowest in PBEsol, but had some of its charge in a band. So the one that was kept, with no unpaired electrons, may be an excited state, and that charge more stable than it seems.", "At a charge of +1, but for the move of the valence-band top to HSE06's, holes are bound hardly more deeply than in the perfect crystal, if at all, and may lie on the host. So that charge isn't counted. Whether a charge more positive than 0 is stable isn't known, since that turns on an energy that this method can't give.", "These numbers aren't settled, and are only for information. With the Fermi level at the valence-band top, the formation energy came out at −0.41 eV at a charge of +2 and −0.52 eV at +1. Counted from the valence-band top, the runs put the level (+1/0) at 0.79 eV.", "O₂ is taken as no richer than at 1000 K and 1 bar, and all else is at 0 K. With the Fermi level less than 1.58 eV below the conduction-band bottom its energy is below zero, so it would form until it had pushed the Fermi level back.", "The size correction reaches 1.9 eV, so the energy at a charge of −3 is less sure. By this method, the last electron at a charge of −1, −2 and −4 is bound hardly more deeply, if at all, than one that traps itself in the perfect crystal, which gains 1.82 eV with its self-interaction avoided. So it may belong or pass to the host, and those charges may not be stable. An electron that might trap itself beside it wasn't sought. Only the nearest neighbours are listed, so longer bonds may be left out. HSE06 often makes so wide a gap too narrow, by a few tenths of an eV or, in the widest, by over 2 eV, so levels may lie further from one edge or both than is given, and one just inside the true gap may be missed. The edges' error also passes into the formation energies of charged states, and of those with a shallow or localised carrier."]}, "run_times": {"this_property": ["Our DFT code, r²SCAN single point (20 atoms, 54 k-points): 11 s on 4 vCPUs (AMD EPYC).", "Our DFT code, HSE06 single point with band energies (20 atoms, 3×3×3 k-mesh, bands at 4 k-points): 45 s on 16 vCPUs (AMD EPYC).", "Our DFT code, r²SCAN single point with band energies (20 atoms, 100 k-points, bands at 4 k-points): 13 s on 4 vCPUs (AMD EPYC).", "Our DFT code, r²SCAN DFPT Γ-point phonons, permittivity and Born charges with their ground state (20 atoms, 54 k-points, further k-points of its own for the field's response): 33 s on 16 vCPUs (AMD EPYC).", "pydefect, finite-size charge corrections, 45 runs: 1 to 3 s each on 4 vCPUs, summing to 99 s.", "Its runs, timed or not, include those on the perfect crystal, and any on an element, but not those behind its hull of competing phases."]}}